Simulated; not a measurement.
{"formula": "CoS2", "space_group": "Pa-3", "property": "the elastic constants, and the bulk, shear and Young's moduli", "method": {"name": "small strains, starting from the crystal as relaxed in PBE+U (U = 3.32 eV on Co)", "program": "our DFT code", "run_in": "PBE+U", "as_run": ["Our DFT code strained the relaxed crystal, in PBE+U."], "in_general": "The cell is strained slightly along each independent direction, its atoms are relaxed, and the elastic constants are read from the stresses, in the ground state's own method and magnetic order. The moduli are Hill's means for a dense polycrystal at 0 K. They say how a perfect crystal gives at first, and nothing of when it yields or breaks. Our DFT code, VASP or ABINIT gives the forces and stresses, and our own scripts fit the constants to them. Outside our DFT code they also relax the atoms, and they correct VASP's stress for its cutoff."}, "notes": ["Our DFT code strained the relaxed crystal, in PBE+U."], "caution": "Some of these results are doubtful; see the notes after them.", "structure": {"cell": {"a": 5.618}, "sites": [["Co", "4a", 0, 0, 0], ["S", "8c", 0.3927, 0.3927, 0.3927]], "relaxed_in": "PBE+U (U = 3.32 eV on Co)", "starting_structure": "a measured one from the Crystallography Open Database"}, "values": {"bulk_modulus_in_GPa": 89, "shear_modulus_in_GPa": 39, "Young's_modulus_in_GPa": 101}, "notes_on_the_results": {"notes": ["Elastic constants in GPa (atoms relaxed under strains of about 2%): C₁₁ = 115, C₁₂ = 76.2, C₄₄ = 61.7.", "A polycrystal, by Hill's mean: bulk modulus 89.0 GPa, shear modulus 38.7 GPa, Young's modulus 101 GPa, Poisson's ratio 0.31. The crystal is so anisotropic that the mean is only a rough guide, since Reuss's and Voigt's bounds put the shear modulus between 32.7 and 44.7 GPa."]}, "run_times": {"this_calculation": ["Our DFT code, PBE+U relaxation in a fixed cell for the elastic constants, 3 runs (12 atoms, 12×12×12 k-mesh, spin-polarised): from 62 s (3 steps) to 5.4 min (4 steps) on 16 vCPUs (AMD EPYC), summing to 11 min."]}}